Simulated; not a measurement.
{"pair": "Fe–Fe", "atomic_numbers": [26, 26], "series": ["Short-range repulsion between Fe and another atom", "Short-range repulsion between two atoms of one element"], "about": "The energy of two neutral atoms as they're pushed together, over that of the separate atoms in the same method. It sets how an ion scatters and slows in plasma etching, sputtering and implantation. Each value is that of the lowest electronic state found with the nuclei at rest. A real collision can be too fast to stay in that state, and can eject electrons, and in a solid the neighbours change the last few eV.", "method": "All-electron calculations in PySCF, spin-unrestricted, with scalar relativity (spin-free X2C), Gaussian nuclei, density fitting and no spin–orbit coupling. The basis is Dyall's uncontracted all-electron triple-zeta one, to which we added even-tempered diffuse functions, and d and f functions in its gaps. It has no counterpoise correction. Of the functionals, r²SCAN is the main one, and only ωB97M-V has a term for dispersion.", "search": "At each distance r²SCAN searched the spins and the numbers of filled σ, π, δ and φ orbitals, in the like double-zeta basis, with real orbitals and the symmetry C2v. It moved one electron at a time, tried the neighbouring distances' configurations and orbitals, and tried opposite spins on the two atoms. The other methods ranked up to twelve of its configurations within 2 eV of its lowest, in that basis. Its own lowest few and each of theirs were then run in the triple-zeta basis, where each method gives its lowest. They all start from r²SCAN's orbitals, so they can miss a state that it puts higher or lacks, as where Hartree–Fock would part the two spins further, or slide into another of the same symmetry. No solution's stability was tested, so one may be a saddle point, and too high. For each free atom, up to eight within 2 eV were run in every method. A d-block atom was also run from every high-spin filling of its s and d orbitals, and of their hybrids. Under about 100 eV, Hartree–Fock then made a like search of its own for the pair, and gives the lower of its two results. MP2 and CCSD(T) weren't run on that search's states.", "correlated_methods": "CCSD(T) is unrestricted MP2 in the triple-zeta basis, plus the difference between CCSD(T) and MP2 in the double-zeta one, without its highest empty orbitals. For the pair it's the lowest over the configurations that are lowest in r²SCAN, ωB97M-V or MP2. A run with an amplitude over 0.6 has broken down, and isn't counted, for the pair or for an atom. CCSD(T) also needs the same Hartree–Fock determinant in both bases. So under 100 eV it isn't given where a jump in the difference between their MP2 correlation energies suggests otherwise, as at about 0.2% of points. MP2 and CCSD(T) correlate the outer 32 of the 52 electrons, and are given only at distances where a gap still lies between those and the rest. In MP2 tests of four heavy pairs that freeze shallow shells, that raised the repulsion by up to 4% at 20 to 110 eV, and by up to 16% at a few eV.", "formulas": "ZBL, Kr–C and Molière aren't calculations of this pair. They're the general screened Coulomb formulas that simulators of sputtering and implantation use, with the last two on Firsov's screening length, as in SDTrimSP's manual (Mutzke et al., report IPP 2019-02).", "numerical_checks": "A sample of 89 pairs was searched again, about twice as widely. Atoms with open d shells are the hardest to search, and there is one such atom in 39 of those pairs, and two in 14. Of the sample's 1845 distances, the second search was over 0.05 eV lower at 5 (at worst by 0.08 eV, for Mg–La at 2.2 Å, or 4% of its energy of 2.11 eV), and the first at 4 (at worst by 0.12 eV, for Br–Zr at 2 Å, or 7.1% of its energy of -1.67 eV). At 24 test geometries of 12 pairs, a much finer grid, exact integrals on the same density, and dropping fewer nearly dependent functions each moved r²SCAN's repulsion by at most 0.004 eV, and at most 0.7%.", "lab_check": "This sort of pair hasn't been checked against measurements, which we have only for pairs of noble gases. Pairs of noble gases missed our check against 26 curves of 14 pairs, which were fitted to the scattering of fast beams between 1954 and 1974, and mostly come from one review (Leonas, Sov. Phys. Usp. 15, 266 (1973)). At the middles of those curves, from 0.4 to 78 eV, r²SCAN's closest approach is off by a mean 5.4% (the mark was 5%, the signed mean is +3.7% and the worst 13%), CCSD(T)'s by 5.4% and the ZBL formula's by 9.7%. In its changes between pairs, of a mean 0.61 Å, r²SCAN is off by 21% (the mark was a third), with the right sign in 219 of the 222 over 0.1 Å.", "doubts": ["Some of these results are doubtful; see the notes after them."], "free_atoms_in_r²SCAN": {"Fe": {"spin": 4, "highest_filled_level_eV": -4.53}}, "energies_eV": [{"distance_Å": 0.25, "r²SCAN": 7369.0, "LDA": 7351.1, "PBE0": 7364.9, "ωB97M-V": 7369.4, "Hartree–Fock": 7372.9, "MP2": 7370.8, "CCSD(T)": 7371.2, "ZBL": 7459.0, "Kr–C": 7539.4, "Molière": 7473.4}, {"distance_Å": 0.3, "r²SCAN": 4737.1, "LDA": 4722.2, "PBE0": 4734.0, "ωB97M-V": 4737.8, "Hartree–Fock": 4741.0, "MP2": 4738.5, "CCSD(T)": 4739.0, "ZBL": 4870.1, "Kr–C": 4975.6, "Molière": 5082.6}, {"distance_Å": 0.35, "r²SCAN": 3215.8, "LDA": 3202.7, "PBE0": 3213.4, "ωB97M-V": 3216.8, "Hartree–Fock": 3221.2, "MP2": 3217.0, "CCSD(T)": 3217.8, "ZBL": 3316.5, "Kr–C": 3417.7, "Molière": 3618.7}, {"distance_Å": 0.4, "r²SCAN": 2280.4, "LDA": 2270.1, "PBE0": 2279.2, "ωB97M-V": 2282.1, "Hartree–Fock": 2287.0, "MP2": 2282.8, "CCSD(T)": 2283.8, "ZBL": 2334.1, "Kr–C": 2419.9, "Molière": 2662.0}, {"distance_Å": 0.45, "r²SCAN": 1595.4, "LDA": 1586.6, "PBE0": 1593.8, "ωB97M-V": 1596.2, "Hartree–Fock": 1599.8, "MP2": 1595.6, "CCSD(T)": 1596.7, "ZBL": 1686.9, "Kr–C": 1755.4, "Molière": 2005.4}, {"distance_Å": 0.5, "r²SCAN": 1107.8, "LDA": 1100.7, "PBE0": 1106.6, "ωB97M-V": 1108.7, "Hartree–Fock": 1111.4, "MP2": 1107.4, "CCSD(T)": 1108.6, "ZBL": 1246.0, "Kr–C": 1299.1, "Molière": 1537.8}, {"distance_Å": 0.6, "r²SCAN": 559.9, "LDA": 555.1, "PBE0": 559.7, "ωB97M-V": 561.5, "Hartree–Fock": 564.1, "MP2": 559.4, "CCSD(T)": 561.3, "ZBL": 715.6, "Kr–C": 746.8, "Molière": 938.8}, {"distance_Å": 0.7, "r²SCAN": 301.4, "LDA": 297.5, "PBE0": 301.6, "ωB97M-V": 303.2, "Hartree–Fock": 307.1, "MP2": 300.6, "CCSD(T)": 303.0, "ZBL": 433.0, "Kr–C": 451.7, "Molière": 593.0}, {"distance_Å": 0.8, "r²SCAN": 171.0, "LDA": 167.5, "PBE0": 171.6, "ωB97M-V": 172.9, "Hartree–Fock": 178.8, "MP2": 169.1, "CCSD(T)": 172.8, "ZBL": 272.3, "Kr–C": 283.9, "Molière": 383.3}, {"distance_Å": 0.9, "r²SCAN": 98.42, "LDA": 94.7, "PBE0": 99.18, "ωB97M-V": 100.2, "Hartree–Fock": 108.3, "MP2": 95.52, "CCSD(T)": 100.2, "ZBL": 176.4, "Kr–C": 183.9, "Molière": 251.9}, {"distance_Å": 1.0, "r²SCAN": 55.74, "LDA": 51.95, "PBE0": 56.79, "ωB97M-V": 57.59, "Hartree–Fock": 67.4, "MP2": 51.25, "CCSD(T)": 57.47, "ZBL": 117.1, "Kr–C": 121.9, "Molière": 167.7}, {"distance_Å": 1.1, "r²SCAN": 30.9, "LDA": 27.08, "PBE0": 32.29, "ωB97M-V": 32.95, "Hartree–Fock": 44.23, "MP2": 24.37, "CCSD(T)": 32.56, "ZBL": 79.32, "Kr–C": 82.2, "Molière": 112.8}, {"distance_Å": 1.2, "r²SCAN": 16.92, "LDA": 12.72, "PBE0": 18.44, "ωB97M-V": 19.1, "Hartree–Fock": 31.2, "MP2": 8.195, "CCSD(T)": 18.56, "ZBL": 54.71, "Kr–C": 56.23, "Molière": 76.53}, {"distance_Å": 1.3, "r²SCAN": 9.499, "LDA": 5.204, "PBE0": 11.01, "ωB97M-V": 11.61, "Hartree–Fock": 23.32, "MP2": -1.804, "CCSD(T)": 10.63, "ZBL": 38.34, "Kr–C": 38.88, "Molière": 52.28}, {"distance_Å": 1.4, "r²SCAN": 4.858, "LDA": 1.201, "PBE0": 6.984, "ωB97M-V": 7.764, "Hartree–Fock": 17.0, "MP2": -7.92, "CCSD(T)": 6.62, "ZBL": 27.27, "Kr–C": 27.13, "Molière": 35.92}, {"distance_Å": 1.5, "r²SCAN": 2.161, "LDA": -1.414, "PBE0": 4.389, "ωB97M-V": 5.185, "Hartree–Fock": 12.7, "MP2": -7.279, "CCSD(T)": 3.845, "ZBL": 19.66, "Kr–C": 19.06, "Molière": 24.81}, {"distance_Å": 1.6, "r²SCAN": 0.743, "LDA": -2.712, "PBE0": 2.725, "ωB97M-V": 3.406, "Hartree–Fock": 9.116, "MP2": -9.652, "CCSD(T)": 2.556, "ZBL": 14.36, "Kr–C": 13.48, "Molière": 17.21}, {"distance_Å": 1.8, "r²SCAN": -0.991, "LDA": -3.5, "PBE0": 0.548, "ωB97M-V": 1.39, "Hartree–Fock": 4.984, "MP2": -0.577, "CCSD(T)": 0.723, "ZBL": 7.914, "Kr–C": 6.828, "Molière": 8.377}, {"distance_Å": 2.0, "r²SCAN": -1.598, "LDA": -3.712, "PBE0": -0.336, "ωB97M-V": 0.583, "Hartree–Fock": 2.909, "MP2": 0.801, "CCSD(T)": -0.272, "ZBL": 4.535, "Kr–C": 3.51, "Molière": 4.128}], "closest_approach": {"about": "The turning point of a head-on collision with that energy in the centre-of-mass frame, by interpolating each method's energies.", "values": [{"energy_eV": 1, "distance_Å": {"r²SCAN": 1.579, "LDA": 1.406, "PBE0": 1.743, "ωB97M-V": 1.875, "MP2": 1.267, "CCSD(T)": 1.762, "ZBL": 2.604, "Kr–C": 2.386, "Molière": 2.409}, "formulas'_errors_in_%_of_r²SCAN's_distance": {"ZBL": 64.9, "Kr–C": 51.1, "Molière": 52.6}, "of_the_methods_but_Hartree–Fock": {"spread_in_%_of_r²SCAN's_distance": 38.6, "against_ZBL": "all stop the atoms closer together"}}, {"energy_eV": 3, "distance_Å": {"r²SCAN": 1.462, "LDA": 1.349, "PBE0": 1.582, "ωB97M-V": 1.629, "Hartree–Fock": 1.988, "MP2": 1.246, "CCSD(T)": 1.562, "ZBL": 2.157, "Kr–C": 2.048, "Molière": 2.091}, "formulas'_errors_in_%_of_r²SCAN's_distance": {"ZBL": 47.5, "Kr–C": 40.1, "Molière": 43.1}, "of_the_methods_but_Hartree–Fock": {"spread_in_%_of_r²SCAN's_distance": 26.2, "against_ZBL": "all stop the atoms closer together"}}, {"energy_eV": 10, "distance_Å": {"r²SCAN": 1.292, "LDA": 1.229, "PBE0": 1.32, "ωB97M-V": 1.336, "Hartree–Fock": 1.572, "MP2": 1.186, "CCSD(T)": 1.312, "ZBL": 1.72, "Kr–C": 1.687, "Molière": 1.75}, "formulas'_errors_in_%_of_r²SCAN's_distance": {"ZBL": 33.2, "Kr–C": 30.6, "Molière": 35.5}, "of_the_methods_but_Hartree–Fock": {"spread_in_%_of_r²SCAN's_distance": 11.6, "against_ZBL": "all stop the atoms closer together"}}, {"energy_eV": 30, "distance_Å": {"r²SCAN": 1.105, "LDA": 1.085, "PBE0": 1.113, "ωB97M-V": 1.117, "Hartree–Fock": 1.213, "MP2": 1.074, "CCSD(T)": 1.115, "ZBL": 1.372, "Kr–C": 1.372, "Molière": 1.448}, "formulas'_errors_in_%_of_r²SCAN's_distance": {"ZBL": 24.1, "Kr–C": 24.2, "Molière": 31.1}, "of_the_methods_but_Hartree–Fock": {"spread_in_%_of_r²SCAN's_distance": 3.9, "against_ZBL": "all stop the atoms closer together"}}, {"energy_eV": 100, "distance_Å": {"r²SCAN": 0.897, "LDA": 0.891, "PBE0": 0.899, "ωB97M-V": 0.9, "Hartree–Fock": 0.916, "MP2": 0.892, "CCSD(T)": 0.9, "ZBL": 1.04, "Kr–C": 1.05, "Molière": 1.131}, "formulas'_errors_in_%_of_r²SCAN's_distance": {"ZBL": 15.9, "Kr–C": 17.0, "Molière": 26.1}, "of_the_methods_but_Hartree–Fock": {"spread_in_%_of_r²SCAN's_distance": 1.1, "against_ZBL": "all stop the atoms closer together"}}, {"energy_eV": 300, "distance_Å": {"r²SCAN": 0.701, "LDA": 0.699, "PBE0": 0.701, "ωB97M-V": 0.702, "Hartree–Fock": 0.704, "MP2": 0.7, "CCSD(T)": 0.702, "ZBL": 0.778, "Kr–C": 0.788, "Molière": 0.858}, "formulas'_errors_in_%_of_r²SCAN's_distance": {"ZBL": 11.1, "Kr–C": 12.4, "Molière": 22.4}, "of_the_methods_but_Hartree–Fock": {"spread_in_%_of_r²SCAN's_distance": 0.5, "against_ZBL": "all stop the atoms closer together"}}, {"energy_eV": 1000, "distance_Å": {"r²SCAN": 0.514, "LDA": 0.513, "PBE0": 0.514, "ωB97M-V": 0.515, "Hartree–Fock": 0.515, "MP2": 0.514, "CCSD(T)": 0.514, "ZBL": 0.538, "Kr–C": 0.546, "Molière": 0.587}, "formulas'_errors_in_%_of_r²SCAN's_distance": {"ZBL": 4.7, "Kr–C": 6.1, "Molière": 14.1}, "of_the_methods_but_Hartree–Fock": {"spread_in_%_of_r²SCAN's_distance": 0.2, "against_ZBL": "all stop the atoms closer together"}}, {"energy_eV": 3000, "distance_Å": {"r²SCAN": 0.3598, "LDA": 0.3592, "PBE0": 0.3597, "ωB97M-V": 0.3598, "Hartree–Fock": 0.3601, "MP2": 0.3599, "CCSD(T)": 0.3599, "ZBL": 0.3639, "Kr–C": 0.3684, "Molière": 0.38}, "formulas'_errors_in_%_of_r²SCAN's_distance": {"ZBL": 1.1, "Kr–C": 2.4, "Molière": 5.6}, "of_the_methods_but_Hartree–Fock": {"spread_in_%_of_r²SCAN's_distance": 0.2, "against_ZBL": "all stop the atoms closer together"}}]}, "momentum_transfer_cross_section": {"about": "The classical scattering integral of 1 − cos θ over the impact area, at that energy in the centre-of-mass frame, by our own quadrature. A calculated curve counts only where it's positive, so the pair's attraction is left out. The nuclear stopping is the energy that the moving atom loses to one at rest, integrated over the impact area, and so is that area times half its loss in a head-on collision. It's for the elements' mean masses, and leaves out electronic stopping.", "values": [{"energy_eV": 100, "area_Å²": {"r²SCAN": 2.89, "LDA": 2.85, "PBE0": 2.89, "CCSD(T)": 2.91, "ZBL": 4.03, "Kr–C": 4.1, "Molière": 4.69}, "formulas'_errors_in_%_of_r²SCAN's_area": {"ZBL": 39.3, "Kr–C": 41.7, "Molière": 62.2}, "nuclear_stopping": {"Fe on Fe": {"energy_in_the_laboratory_eV": 200, "eV_Å²": {"r²SCAN": 289.0, "ZBL": 403.0}}}}, {"energy_eV": 300, "area_Å²": {"r²SCAN": 1.84, "LDA": 1.83, "PBE0": 1.84, "CCSD(T)": 1.84, "ZBL": 2.33, "Kr–C": 2.39, "Molière": 2.82}, "formulas'_errors_in_%_of_r²SCAN's_area": {"ZBL": 26.7, "Kr–C": 29.8, "Molière": 53.1}, "nuclear_stopping": {"Fe on Fe": {"energy_in_the_laboratory_eV": 600, "eV_Å²": {"r²SCAN": 552.0, "ZBL": 700.0}}}}, {"energy_eV": 1000, "area_Å²": {"r²SCAN": 1.02, "LDA": 1.01, "PBE0": 1.01, "CCSD(T)": 1.02, "ZBL": 1.17, "Kr–C": 1.2, "Molière": 1.41}, "formulas'_errors_in_%_of_r²SCAN's_area": {"ZBL": 14.8, "Kr–C": 18.0, "Molière": 39.0}, "nuclear_stopping": {"Fe on Fe": {"energy_in_the_laboratory_eV": 2000, "eV_Å²": {"r²SCAN": 1020.0, "ZBL": 1170.0}}}}, {"energy_eV": 3000, "area_Å²": {"r²SCAN": 0.54, "LDA": 0.539, "PBE0": 0.54, "CCSD(T)": 0.541, "ZBL": 0.56, "Kr–C": 0.576, "Molière": 0.642}, "formulas'_errors_in_%_of_r²SCAN's_area": {"ZBL": 3.7, "Kr–C": 6.6, "Molière": 18.7}, "nuclear_stopping": {"Fe on Fe": {"energy_in_the_laboratory_eV": 6000, "eV_Å²": {"r²SCAN": 1620.0, "ZBL": 1680.0}}}}]}, "electronic_states": {"about": "In r²SCAN. The screening is the energy as a share of the bare nuclei's repulsion. The spin is the excess of electrons with one spin over those with the other, or 2S. Where S² is well over S(S + 1), the determinant mixes several spin states, and its spin needn't be the true ground state's. Other methods' spins are given where their lowest configuration's differs. A dipole is positive if the second atom's end is. The next configuration's energy is over the lowest's, and is given only where one that was run lies within 1 eV. It has to differ in its numbers of σ, π, δ or φ electrons, or of doubly filled orbitals.", "values": [{"distance_Å": 0.25, "screening": 0.189, "electrons": "22 σ, 24 π, 6 δ", "spin": 2, "S²": 2.01, "highest_filled_level_eV": -5.05, "spin_in_other_methods": {"Hartree–Fock": 4}, "next_configuration_eV": 0.06, "starts_tried": 17}, {"distance_Å": 0.3, "screening": 0.146, "electrons": "23 σ, 24 π, 5 δ", "spin": 2, "S²": 2.0, "highest_filled_level_eV": -4.78, "starts_tried": 17}, {"distance_Å": 0.35, "screening": 0.116, "electrons": "23 σ, 24 π, 5 δ", "spin": 2, "S²": 2.01, "highest_filled_level_eV": -2.58, "spin_in_other_methods": {"LDA": 0, "PBE0": 0, "ωB97M-V": 0, "MP2": 0, "CCSD(T)": 0}, "next_configuration_eV": 0.02, "starts_tried": 16}, {"distance_Å": 0.4, "screening": 0.0937, "electrons": "23 σ, 24 π, 5 δ", "spin": 2, "S²": 2.01, "highest_filled_level_eV": -5.13, "starts_tried": 20}, {"distance_Å": 0.45, "screening": 0.0738, "electrons": "24 σ, 24 π, 4 δ", "spin": 0, "S²": 0.0, "highest_filled_level_eV": -5.59, "next_configuration_eV": 0.94, "starts_tried": 14}, {"distance_Å": 0.5, "screening": 0.0569, "electrons": "24 σ, 24 π, 4 δ", "spin": 0, "S²": 0.0, "highest_filled_level_eV": -5.24, "next_configuration_eV": 0.12, "starts_tried": 17}, {"distance_Å": 0.6, "screening": 0.0345, "electrons": "25 σ, 22 π, 5 δ", "spin": 4, "S²": 6.0, "highest_filled_level_eV": -4.61, "next_configuration_eV": 0.21, "starts_tried": 26}, {"distance_Å": 0.7, "screening": 0.0217, "electrons": "24 σ, 22 π, 6 δ", "spin": 4, "S²": 6.02, "highest_filled_level_eV": -4.32, "next_configuration_eV": 0.62, "starts_tried": 26}, {"distance_Å": 0.8, "screening": 0.0141, "electrons": "24 σ, 22 π, 6 δ", "spin": 4, "S²": 6.02, "highest_filled_level_eV": -4.45, "next_configuration_eV": 0.25, "starts_tried": 23}, {"distance_Å": 0.9, "screening": 0.0091, "electrons": "24 σ, 21 π, 7 δ", "spin": 2, "S²": 2.15, "highest_filled_level_eV": -3.57, "spin_in_other_methods": {"MP2": 4}, "next_configuration_eV": 0.14, "starts_tried": 23}, {"distance_Å": 1.0, "screening": 0.00573, "electrons": "25 σ, 20 π, 7 δ", "spin": 2, "S²": 2.01, "highest_filled_level_eV": -3.63, "next_configuration_eV": 0.07, "starts_tried": 23}, {"distance_Å": 1.1, "screening": 0.00349, "electrons": "25 σ, 20 π, 7 δ", "spin": 2, "S²": 2.01, "highest_filled_level_eV": -3.71, "spin_in_other_methods": {"Hartree–Fock": 0}, "next_configuration_eV": 0.31, "starts_tried": 20}, {"distance_Å": 1.2, "screening": 0.00209, "electrons": "25 σ, 20 π, 7 δ", "spin": 0, "S²": 0.65, "highest_filled_level_eV": -3.33, "spin_in_other_methods": {"MP2": 2, "CCSD(T)": 2}, "next_configuration_eV": 0.08, "starts_tried": 36}, {"distance_Å": 1.3, "screening": 0.00127, "electrons": "25 σ, 20 π, 7 δ", "spin": 2, "S²": 2.01, "highest_filled_level_eV": -3.8, "spin_in_other_methods": {"LDA": 0, "PBE0": 0, "ωB97M-V": 0, "CCSD(T)": 0}, "next_configuration_eV": 0.06, "starts_tried": 34}, {"distance_Å": 1.4, "screening": 0.000699, "electrons": "24 σ, 22 π, 6 δ", "spin": 4, "S²": 6.04, "highest_filled_level_eV": -3.28, "spin_in_other_methods": {"Hartree–Fock": 2}, "next_configuration_eV": 0.34, "starts_tried": 41}, {"distance_Å": 1.5, "screening": 0.000333, "electrons": "24 σ, 22 π, 6 δ", "spin": 4, "S²": 6.05, "highest_filled_level_eV": -3.65, "spin_in_other_methods": {"Hartree–Fock": 2, "MP2": 2}, "next_configuration_eV": 0.54, "starts_tried": 41}, {"distance_Å": 1.6, "screening": 0.000122, "electrons": "24 σ, 22 π, 6 δ", "spin": 4, "S²": 6.06, "highest_filled_level_eV": -3.89, "spin_in_other_methods": {"Hartree–Fock": 8, "MP2": 2}, "next_configuration_eV": 0.26, "starts_tried": 52}, {"distance_Å": 1.8, "screening": -0.000183, "electrons": "25 σ, 22 π, 5 δ", "spin": 6, "S²": 12.13, "highest_filled_level_eV": -3.45, "spin_in_other_methods": {"PBE0": 8, "ωB97M-V": 8, "Hartree–Fock": 8, "MP2": 4, "CCSD(T)": 8}, "next_configuration_eV": 0.33, "starts_tried": 58}, {"distance_Å": 2.0, "screening": -0.000328, "electrons": "26 σ, 22 π, 4 δ", "spin": 8, "S²": 20.2, "highest_filled_level_eV": -4.32, "spin_in_other_methods": {"LDA": 6, "MP2": 6}, "next_configuration_eV": 0.28, "starts_tried": 67}]}, "convergence_with_the_basis": [{"distance_Å": 0.35, "r²SCAN_eV": {"double_zeta": 3281.8, "triple_zeta": 3215.8, "quadruple_zeta": 3213.1}, "triple_over_quadruple_in_%": 0.1}, {"distance_Å": 0.7, "r²SCAN_eV": {"double_zeta": 311.2, "triple_zeta": 301.4, "quadruple_zeta": 300.4}, "triple_over_quadruple_in_%": 0.3}, {"distance_Å": 1.1, "r²SCAN_eV": {"double_zeta": 31.76, "triple_zeta": 30.9, "quadruple_zeta": 30.88}, "triple_over_quadruple_in_%": 0.1}, {"distance_Å": 1.5, "r²SCAN_eV": {"double_zeta": 2.215, "triple_zeta": 2.161, "quadruple_zeta": 2.155}, "triple_over_quadruple_in_%": 0.3}], "against_VASP": {"about": "How close VASP's PAW files can come. These are other runs than those above: r²SCAN without spin and with Fermi smearing of 0.3 eV, for the pair and its atoms, so that both codes treat spin and occupations alike. The values are free energies. VASP had its PBE-made files, a cubic box of 11 Å and the stated cutoff. Its error is against PySCF with all electrons, and includes those of its frozen cores, its overlapping spheres, its cutoff and its box, and that of PySCF's basis. The box's reached 3.5% in tests with Cs, at 3 eV. VASP's error is given as a percentage only where the all-electron repulsion is over 3 eV. A null is a run that didn't converge or finish, as VASP's may not where its spheres overlap far.", "values": [{"distance_Å": 0.9, "all_electrons_eV": 92.32, "VASP_eV": {"Fe at 400 eV": 57.52, "Fe_pv at 400 eV": 98.17, "Fe_sv_GW at 900 eV": 141.7}, "error_in_%": {"Fe at 400 eV": -37.7, "Fe_pv at 400 eV": 6.3, "Fe_sv_GW at 900 eV": 53.5}}, {"distance_Å": 1.0, "all_electrons_eV": 49.57, "VASP_eV": {"Fe at 400 eV": 28.26, "Fe_pv at 400 eV": 47.25, "Fe_sv_GW at 900 eV": 71.39}, "error_in_%": {"Fe at 400 eV": -43.0, "Fe_pv at 400 eV": -4.7, "Fe_sv_GW at 900 eV": 44.0}}, {"distance_Å": 1.1, "all_electrons_eV": 24.67, "VASP_eV": {"Fe at 400 eV": 12.54, "Fe_pv at 400 eV": 23.22, "Fe_sv_GW at 900 eV": 33.81}, "error_in_%": {"Fe at 400 eV": -49.2, "Fe_pv at 400 eV": -5.9, "Fe_sv_GW at 900 eV": 37.0}}, {"distance_Å": 1.2, "all_electrons_eV": 10.7, "VASP_eV": {"Fe at 400 eV": 4.564, "Fe_pv at 400 eV": 11.76, "Fe_sv_GW at 900 eV": 14.27}, "error_in_%": {"Fe at 400 eV": -57.4, "Fe_pv at 400 eV": 9.9, "Fe_sv_GW at 900 eV": 33.3}}, {"distance_Å": 1.3, "all_electrons_eV": 3.146, "VASP_eV": {"Fe at 400 eV": 0.508, "Fe_pv at 400 eV": 5.547, "Fe_sv_GW at 900 eV": 4.44}, "error_in_%": {"Fe at 400 eV": -83.8, "Fe_pv at 400 eV": 76.3, "Fe_sv_GW at 900 eV": 41.1}}, {"distance_Å": 1.4, "all_electrons_eV": -0.866, "VASP_eV": {"Fe at 400 eV": -1.796, "Fe_pv at 400 eV": 1.558, "Fe_sv_GW at 900 eV": -0.405}}, {"distance_Å": 1.5, "all_electrons_eV": -2.982, "VASP_eV": {"Fe at 400 eV": -3.202, "Fe_pv at 400 eV": -1.179, "Fe_sv_GW at 900 eV": -2.799}}, {"distance_Å": 1.6, "all_electrons_eV": -4.05, "VASP_eV": {"Fe at 400 eV": -4.042, "Fe_pv at 400 eV": -2.979, "Fe_sv_GW at 900 eV": -3.961}}, {"distance_Å": 1.8, "all_electrons_eV": -4.607, "VASP_eV": {"Fe at 400 eV": -4.569, "Fe_pv at 400 eV": -4.367, "Fe_sv_GW at 900 eV": -4.576}}, {"distance_Å": 2.0, "all_electrons_eV": null, "VASP_eV": {"Fe at 400 eV": -4.232, "Fe_pv at 400 eV": -4.191, "Fe_sv_GW at 900 eV": -4.242}}, {"distance_Å": 2.2, "all_electrons_eV": null, "VASP_eV": {"Fe at 400 eV": -3.611, "Fe_pv at 400 eV": -3.604, "Fe_sv_GW at 900 eV": -3.623}}]}, "notes_on_the_results": {"doubts": ["At 1.6, 1.8, 2 Å a coupled-cluster amplitude is over 0.25, so one determinant describes the pair poorly, and MP2 and CCSD(T) are less sure there.", "At 1, 1.1, 1.2, 1.3, 1.4, 1.5, 1.6 Å MP2 is over 1.5 eV and over 10% from CCSD(T), so its second order isn't enough there."]}, "run_times": ["a free atom's levels in PySCF, in r²SCAN and then Hartree–Fock, to choose its frozen core (1 atoms): 9 s on 16 vCPUs (AMD EPYC).", "all-electron runs of a free atom in PySCF: a search of its configurations in r²SCAN, and then LDA, PBE0, ωB97M-V, Hartree–Fock, MP2 and CCSD(T) (1 atoms): 110 s on 16 vCPUs (Intel Xeon).", "all-electron runs of the pair at each distance in PySCF: a search of its configurations in r²SCAN, and then LDA, PBE0, ωB97M-V, Hartree–Fock, MP2 and CCSD(T) (2 atoms): 9,856 s on 32 vCPUs (AMD EPYC).", "a search of the pair's configurations, in all-electron Hartree–Fock in PySCF (2 atoms): 2,498 s on 16 vCPUs (Intel Xeon).", "all-electron runs of a free atom in PySCF, from each high-spin filling of its s and d orbitals: r²SCAN, LDA, PBE0, ωB97M-V, Hartree–Fock, MP2 and CCSD(T) (1 atoms): 98 s on 16 vCPUs (AMD EPYC).", "all-electron r²SCAN single points without spin in PySCF, of the pair and its atoms (2 atoms): 222 s on 16 vCPUs (Intel Xeon)."]}